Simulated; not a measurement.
{"reaction": "AuCl(PEt3) → AuCl + PEt3", "what": "Loss of PEt3 from chloro(triethylphosphine)gold as a neutral molecule, in the gas", "ligands": {"PEt3": "triethylphosphine"}, "about": "Each species is calculated as one uncharged molecule in vacuum, in its lowest form found, whatever its form in a real solid, liquid or vapour. Molecules are chosen to fill series, and some have never been made.", "series": ["Loss of PEt3 from MCl(PEt3) as a neutral molecule, in the gas", "Loss of L from AuClL as a neutral molecule, in the gas"], "method": {"program": "The DFT code, in Gaussian basis sets, with all electrons and scalar relativity (X2C).", "structures": "Shapes, conformers and spins were searched with the learned potential OrbMol-v2. The lowest few of each spin were then relaxed in PBE0-D3(BJ), which also gave the harmonic vibrations. That used x2c-TZVPPall on C and H, and the energies' basis on other atoms.", "energies": "Single points on those structures, each with a search for lower electronic states, in x2c-TZVPPall (quadruple zeta from K on) with added diffuse functions, and with no counterpoise correction. Open shells are unrestricted, and so is a singlet where that lowers it. Each species has the spin that is lowest in ωB97M-V, which is the main method. ωB97M(2) is a double hybrid. Its second-order term can fail badly for a partly filled d shell, above all in the first row.", "CCSD(T)": "On restricted Hartree–Fock orbitals, in x2c-TZVPPall, plus MP2's change on going to x2c-QZVPPall with added diffuse functions. Hf to Hg instead have cc-pwCVTZ-PP and cc-pwCVQZ-PP, with core potentials. The valence is correlated, with any shells just under it, and the rest is frozen. It isn't extrapolated to a complete basis.", "thermal_terms": "An ideal gas at 1 bar, of rigid rotors with PBE0-D3(BJ)'s unscaled harmonic vibrations. The entropy of modes under about 100 cm⁻¹ is damped by Grimme's formula. Only one conformer counts, so entropies and free energies of floppy molecules are rough. All the methods share these terms, and the spin–orbit shift.", "charges_and_bond_orders": "Intrinsic charges and spin populations come from the DFT code's own form of intrinsic atomic orbitals, and bond orders are Wiberg–Mayer indices in similar orbitals.", "spin_orbit_coupling": "Its shift is that of self-consistent two-component PBE0, in a triple-zeta basis with spin–orbit core potentials on heavy atoms. A light degenerate radical has its first-order lowering instead, and a free F, Cl or Br atom has its hydride's shift plus that lowering (an atom's from the DFT code's built-in PBE atom)."}, "check_against_measurements": "On 25 measured binding enthalpies of neutral ligands (mostly CO on transition metals, and amines and ethers on group 13), ωB97M-V is off by a mean of 13 kJ/mol (12%), and misses the marks that were set beforehand. Its changes between like molecules are 52% off, and 23 of the 27 clear ones have the right sign. The other methods' mean errors are PBE0-D3(BJ) 14% (a miss), r²SCAN-D4 17% (a miss), ωB97M(2) 27% (a miss), CCSD(T) 9.9% on 18. CCSD(T)'s leaves out 2 cases with a free Cu atom or opposed spins, withheld by a rule made after this check showed that such values can be far off.", "check_of_the_search": "Of 139 random reactions that were searched again, with 2.5 times the effort and other random starts, 0 of 263 species and 2 of 32 saddles came out over 4 kJ/mol lower. The largest fall in a barrier was 41 kJ/mol (13%). The reaction enthalpies moved by a mean of 0.1 kJ/mol (0.04%). That leaves out 1 whose repeat hadn't ended.", "products_less_reactants": {"enthalpy_at_298_K_kJ_per_mol": {"ωB97M-V": 291.6, "PBE0-D3(BJ)": 311.4, "r²SCAN-D4": 325.2, "ωB97M(2)": 309.8, "CCSD(T)": 305.2}, "agreement": "The 5 values agree on its sign. They span 34 kJ/mol, or 12% of ωB97M-V's.", "its_parts_kJ_per_mol": {"ωB97M-V electronic energy": 294.9, "spin–orbit shift": 3.7, "PBE0-D3(BJ) zero-point energy": -6.9, "heating to 298 K": 0.0}, "PBE0-D3(BJ)_entropy_at_298_K_J_per_mol_K": 164, "ωB97M-V_Gibbs_energy_at_1_bar_kJ_per_mol": {"298 K": 243, "500 K": 207, "700 K": 172}, "D3(BJ)_dispersion's_part_of_PBE0's_value_kJ_per_mol": 19.7}, "the_broken_bond_in_PBE0-D3(BJ)": {"ligand": "PEt3", "distances_Å": {"Au–P": 2.227}, "bond_order": 0.64, "relaxed_force_constant_N_per_m": 234, "ligand's_intrinsic_charge_e": 0.34, "ligand's_Bader_charge_e": 0.5, "electronic_energy_to_part_the_unrelaxed_fragments_kJ_per_mol": 326, "their_relaxation_afterwards_kJ_per_mol": {"the rest": -2, "the ligand": -9}}, "ceilings_on_the_rate": {"method": "A rough ceiling, as no path was searched: the equilibrium constant, times the rate at which the two products would rejoin if every collision of hard spheres 5 Å across did so, and at most kT/h. A barrier to rejoining, a change of spin or the need to line up makes the real rate lower, perhaps by powers of ten. It's the forward rate alone, in the high-pressure limit, so a small molecule at a reactor's pressure can be far slower, and a surface far faster. The rates aren't checked against measurements, and an error of 10 kJ/mol changes one 8-fold at 300 °C. The methods share their entropies, whose error can be tenfold too, and isn't in the spread.", "200 °C": {"log10_of_the_rate_per_s": {"ωB97M-V": -13.8, "PBE0-D3(BJ)": -15.9, "r²SCAN-D4": -17.5, "ωB97M(2)": -15.8, "CCSD(T)": -15.3}, "spread_across_methods_in_powers_of_ten": 3.7, "in_ωB97M-V": {"set_by": "the products' parting", "ΔH_kJ_per_mol": 290, "log10_of_the_prefactor_of_exp(−ΔH/RT)_per_s": 18.2}}, "300 °C": {"log10_of_the_rate_per_s": {"ωB97M-V": -8.1, "PBE0-D3(BJ)": -9.9, "r²SCAN-D4": -11.2, "ωB97M(2)": -9.8, "CCSD(T)": -9.4}, "spread_across_methods_in_powers_of_ten": 3.1, "in_ωB97M-V": {"set_by": "the products' parting", "ΔH_kJ_per_mol": 289, "log10_of_the_prefactor_of_exp(−ΔH/RT)_per_s": 18.2}}, "400 °C": {"log10_of_the_rate_per_s": {"ωB97M-V": -4.2, "PBE0-D3(BJ)": -5.7, "r²SCAN-D4": -6.8, "ωB97M(2)": -5.6, "CCSD(T)": -5.2}, "spread_across_methods_in_powers_of_ten": 2.6, "in_ωB97M-V": {"set_by": "the products' parting", "ΔH_kJ_per_mol": 288, "log10_of_the_prefactor_of_exp(−ΔH/RT)_per_s": 18.2}}}, "species": [{"species": "AuCl(PEt3)", "name": "chloro(triethylphosphine)gold", "formula": "C6H15AuClP", "spin": "singlet", "starts_relaxed": {"by the learned potential": 48, "by DFT, until clearly higher": 3}, "in_PBE0-D3(BJ)": {"bonds_to_the_centre": [{"ligand": "Cl", "count": 1, "distances_Å": {"Au–Cl": 2.266}, "bond_order": 0.48, "relaxed_force_constant_N_per_m": 221, "ligand's_intrinsic_charge_e": -0.64}, {"ligand": "PEt3", "count": 1, "distances_Å": {"Au–P": 2.227}, "bond_order": 0.64, "relaxed_force_constant_N_per_m": 234, "ligand's_intrinsic_charge_e": 0.34}], "angles_degrees": {"Cl–Au–P": [180]}, "centre's_charge_e": {"intrinsic": 0.29, "Bader": 0.05}, "dipole_moment_D": 9.04, "highest_filled_level_eV": -6.97, "orbital_gap_eV": 6.44, "zero_point_energy_kJ_per_mol": 531.2, "entropy_at_298_K_J_per_mol_K": 497, "strongest_harmonic_infrared_bands_[cm⁻¹,km/mol]": [[349, 58], [762, 46], [775, 69], [3054, 92], [3134, 92]], "atoms_Å": "Au 0.000 0.000 0.000; Cl -1.948 0.985 -0.606; C 2.617 0.981 2.476; C 3.150 0.169 1.306; P 1.915 -0.970 0.592; C 1.741 -2.282 1.850; C 0.731 -3.353 1.469; C 2.803 -1.784 -0.780; C 3.047 -0.868 -1.969; H 1.740 1.558 2.181; H 2.330 0.344 3.314; H 3.377 1.675 2.836; H 3.461 0.834 0.497; H 4.026 -0.421 1.594; H 2.732 -2.712 2.028; H 1.434 -1.785 2.773; H 1.029 -3.890 0.567; H -0.251 -2.913 1.287; H 0.632 -4.087 2.271; H 3.742 -2.184 -0.384; H 2.190 -2.637 -1.081; H 2.106 -0.469 -2.350; H 3.685 -0.023 -1.706; H 3.538 -1.413 -2.776"}}, {"species": "AuCl", "name": "gold monochloride", "formula": "AuCl", "spin": "singlet", "spins_tried": ["singlet", "triplet"], "starts_relaxed": {"by the learned potential": 14, "by DFT, until clearly higher": 2}, "in_PBE0-D3(BJ)": {"bonds_to_the_centre": [{"ligand": "Cl", "count": 1, "distances_Å": {"Au–Cl": 2.212}, "bond_order": 0.87, "relaxed_force_constant_N_per_m": 243, "ligand's_intrinsic_charge_e": -0.42}], "centre's_charge_e": {"intrinsic": 0.42, "Bader": 0.36}, "dipole_moment_D": 3.75, "highest_filled_level_eV": -8.01, "orbital_gap_eV": 4.24, "zero_point_energy_kJ_per_mol": 2.2, "entropy_at_298_K_J_per_mol_K": 252, "strongest_harmonic_infrared_bands_[cm⁻¹,km/mol]": [[371, 10]], "atoms_Å": "Au 0.000 0.000 0.000; Cl 0.393 0.899 1.983"}}, {"species": "PEt3", "name": "triethylphosphine", "formula": "C6H15P", "smiles": "CCP(CC)CC", "spin": "singlet"}], "run_times": ["search over shapes, conformers and spins, with the learned potential OrbMol-v2, 3 runs (2 to 24 atoms): 10 to 102 s each on 4 vCPUs (AMD EPYC, Intel Xeon).", "PBE0-D3(BJ) relaxations and vibrations, in the DFT code (24 atoms): 383 s on 16 vCPUs (AMD EPYC).", "single points in four functionals, with PBE0's charges and bond orders, in the DFT code (24 atoms): 163 s on 16 vCPUs (AMD EPYC).", "PBE0-D3(BJ) relaxations and vibrations, in the DFT code (2 atoms): 69 s on 4 vCPUs (AMD EPYC).", "single points in four functionals, with PBE0's charges and bond orders, in the DFT code (2 atoms): 54 s on 4 vCPUs (AMD EPYC).", "PBE0-D3(BJ) relaxations and vibrations, in the DFT code (22 atoms): 71 s on 8 vCPUs (AMD EPYC).", "single points in four functionals, with PBE0's charges and bond orders, in the DFT code (22 atoms): 69 s on 8 vCPUs (AMD EPYC).", "PBE0 single points without and with spin–orbit coupling, in the DFT code, 2 runs (22 to 24 atoms): 8 to 31 s each on 8 vCPUs (AMD EPYC).", "CCSD(T) in a triple-zeta basis, and MP2 in a quadruple-zeta one, in the DFT code (24 atoms): 34 s on one H200.", "PBE0 single points without and with spin–orbit coupling, in the DFT code (2 atoms): 5 s on 4 vCPUs (AMD EPYC).", "CCSD(T) in a triple-zeta basis, and MP2 in a quadruple-zeta one, in the DFT code (2 atoms): 7 s on 8 vCPUs (AMD EPYC).", "CCSD(T) in a triple-zeta basis, and MP2 in a quadruple-zeta one, in the DFT code (22 atoms): 247 s on 16 vCPUs (AMD EPYC).", "PBE0-D3(BJ) single points of the two unrelaxed fragments, in the DFT code (2 atoms): 14 s on 8 vCPUs (AMD EPYC)."]}